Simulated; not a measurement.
{"property": "how strain changes a hop's barrier", "host": "zinc-blende CdTe", "formula": "CdTe", "defect": "P on a site of Te paired with a vacancy of Te", "symbol": "P_Te–v_Te", "method": "Plane-wave PAW DFT, in a supercell of 256 sites with one k-point away from Γ, Gaussian smearing of 0.01 eV and no symmetry, at 0 K and without vibrations, dispersion or spin–orbit coupling. The starts are the lowest form and the highest saddle of the lowest path for long-range travel that a search with elastic bands had found in r²SCAN, without strain and with an older build. That path keeps the vacancy within 6.5 Å of the guest. r²SCAN relaxed the atoms to 0.005 eV/Å without strain, and to 0.01 at each strain of the series. The saddle, to twice those forces, came from a minimum-mode search that tested its curvature and order once but not its ends, and was mostly followed by relaxations across that mode and our own Newton steps along it. HSE06 and PBEsol each moved the atoms again, without strain. Each method has its own lattice and elastic constants, and its cutoff's middle is 450 eV in r²SCAN, 390 eV in HSE06 and 390 eV in PBEsol. Each relaxed cell was searched for lower electronic states. A strained one starts from the unstrained structure and magnetic order, so another form may come lower under strain. Dipoles come from the stress less the perfect supercell's, averaged over the defect's own symmetry. Charged formation energies have Kumagai and Oba's correction, with r²SCAN's static permittivity and its slope in the strain. Their dipoles take the band edge's own slope, in place of the program's estimated offset. A barrier is a plain difference of energies.", "known_error": "This kind missed its check against measurements. The main methods missed five measured migration volumes, all small, by 93% of their mean size on average. Only one was in a host with a gap, germanium, where r²SCAN has the right sign but over twice the size. No saddle's anisotropy was checked. A migration volume can depend on the supercell's size, mostly in oxides and Ge. In r²SCAN a larger supercell changed 13 of 77 migration volumes by over 10% and 0.5 Å³, with a median of 19% among those. Ten of them were among the 32 in oxides, and two among the five in Ge.", "definitions": "Strain and stress are positive in tension. The conventional cell's a lies along x and its b in the plane of x and y, and tensors are listed as xx, yy, zz, yz, xz and xy. The elastic dipole is minus the formation energy's slope in the strain, with the atoms' chemical potentials fixed. The relaxation volume is that energy's slope in the pressure, where 1 Å³ is 6.24 meV/GPa. It's the crystal's change of volume at a fixed number of sites. An atom's listed neighbours are only its nearest, and may leave out bonds that are over about a tenth longer. So these volumes and the series leave out the new site that a vacancy's atom may take elsewhere, which its formation volume and enthalpy would include. A charged defect's values depend on where its electrons go, and have the Fermi level tied to the valence band's top unless they name the conduction band. Where a strain splits either edge, dipoles and slopes take its mean. The barrier is the saddle's energy over the lowest form's, which needn't lie beside it, and leaves out the defect's formation. The migration dipole is the saddle's less the mean over the lowest form's orientations, and a positive migration volume means that pressure raises the barrier. Under biaxial strain the crystal is a film on the named plane with a free face, and under uniaxial stress a bar along the named direction with free sides, both by linear elasticity. Slopes are for the printed orientation under each equivalent plane or direction. The series takes at each sign the one that lowers the energy most, as if the defect could turn, and does so for the form and the saddle separately, so it gives the easiest copy of this hop, which needn't be enough for long-range travel. The barrier's slopes hold only while a strain splits the lowest form's orientations by less than kT.", "notes": ["This charge needn't be the stable one at a given Fermi level."], "host_crystal": {"space_group": "F-43m", "a_b_c_Å": {"r²SCAN": [6.557, 6.557, 6.557], "HSE06": [6.564, 6.564, 6.564], "PBEsol": [6.489, 6.489, 6.489]}, "volume_per_atom_Å3": {"r²SCAN": 35.25, "HSE06": 35.35, "PBEsol": 34.16}, "bulk_modulus_GPa": {"r²SCAN": 40, "HSE06": 40, "PBEsol": 41}, "elastic_constants_in_r²SCAN_GPa": {"C11": 52, "C12": 35, "C44": 20}, "band_gap_eV": {"r²SCAN": 1.17, "HSE06": 1.5, "PBEsol": 0.65}, "gap_under_pressure_meV_per_GPa": {"r²SCAN": 79.7, "HSE06": 86.0, "PBEsol": 70.5}}, "lowest_form": {"charge": 1, "net_spin_μB": 0, "structure_in_r²SCAN": {"point_group_within_0.04_Å": "m", "in_words": "One P has 4 Cd at 2.46 to 2.53 Å, and lies on a site of Te, which in the perfect crystal has 4 neighbours at a mean 2.84 Å. A site of Te, which in the perfect crystal has 4 neighbours at a mean 2.84 Å, is empty, with 4 Cd at 3.57 to 3.58 Å from its middle. The host's other largest moves are Cd by 0.80 Å, Cd by 0.74 Å, Cd by 0.73 Å and Cd by 0.73 Å.", "nearest_atoms_Å": ["P -1.67 -1.67 -0.02", "Cd -0.52 -0.52 1.83", "Cd -0.17 -3.15 -1.39", "Cd -3.15 -0.17 -1.39", "Cd -3.13 -3.13 1.44", "Cd -0.41 3.70 -2.05", "Cd 3.70 -0.41 -2.05", "Cd 3.73 3.73 2.09"]}, "Bader_charges_and_volumes_in_r²SCAN": "P -0.82 e and 31.9 Å³; the perfect host's Cd +0.62 e and 24.9 Å³; the perfect host's Te -0.62 e and 45.6 Å³", "elastic_dipole_eV": {"r²SCAN": [2.4, 2.4, 2.0, 0.1, 0.1, 0.4], "HSE06": [2.5, 2.5, 2.2, 0.1, 0.1, 0.4], "PBEsol": [2.6, 2.6, 2.4, 0.1, 0.1, 0.3]}, "relaxation_volume_Å3": {"r²SCAN": 9.0, "HSE06": 9.9, "PBEsol": 9.7}, "relaxation_volume_with_the_Fermi_level_at_the_conduction_band_Å3": {"r²SCAN": 21.7, "HSE06": 23.7, "PBEsol": 21.0}}, "saddle": {"charge": 1, "net_spin_μB": 0, "structure_in_r²SCAN": {"point_group_within_0.04_Å": "1", "in_words": "One P lies between the sites, with 1 Cd at 2.47 Å and 3 Cd at 2.70 to 2.83 Å. A site of Te, which in the perfect crystal has 4 neighbours at a mean 2.84 Å, is empty, with 2 Cd at 2.57 to 2.58 Å, 1 Cd at 2.83 Å and 1 Cd at 3.57 Å from its middle. A site of Te, which in the perfect crystal has 4 neighbours at a mean 2.84 Å, is empty, with 1 Cd at 2.64 Å, 2 Cd at 2.83 to 2.96 Å and 1 Cd at 3.58 Å from its middle. The host's other largest moves are Cd by 0.74 Å, Cd by 0.73 Å, Cd by 0.69 Å and Cd by 0.68 Å.", "nearest_atoms_Å": ["P -0.07 -0.04 -0.49", "Cd -0.04 -0.02 1.98", "Cd 0.16 -2.60 -1.35", "Cd -2.63 0.14 -1.33", "Cd -0.14 2.63 -1.42", "Cd 2.88 -0.19 -1.53", "Cd -3.66 -3.66 2.34", "Cd 3.72 3.71 2.35"]}, "Bader_charges_and_volumes_in_r²SCAN": "P -0.93 e and 33.4 Å³", "elastic_dipole_eV": {"r²SCAN": [-7.0, -8.0, 1.1, -0.2, -0.3, 0.6], "HSE06": [-7.0, -7.5, 1.7, -0.2, -0.3, 0.7], "PBEsol": [-6.5, -7.8, 1.0, -0.3, -0.4, 0.6]}, "relaxation_volume_Å3": {"r²SCAN": -18.5, "HSE06": -17.4, "PBEsol": -17.2}, "relaxation_volume_with_the_Fermi_level_at_the_conduction_band_Å3": {"r²SCAN": -5.8, "HSE06": -3.7, "PBEsol": -5.9}}, "hop": {"largest_moves_between_its_ends": "P by (3.4, 3.4, 0.0) Å, Cd by (1.1, 1.1, 0.0) Å and Cd by (-0.5, 0.6, 0.7) Å", "barrier_eV": {"r²SCAN": 1.77, "HSE06": 1.86, "PBEsol": 1.64}, "migration_dipole_eV": {"r²SCAN": [-9.3, -10.3, -1.2, -0.2, -0.3, 0.6], "HSE06": [-9.5, -10.0, -0.8, -0.2, -0.3, 0.7], "PBEsol": [-9.0, -10.3, -1.5, -0.3, -0.4, 0.6]}, "migration_volume_Å3": {"r²SCAN": -27.5, "HSE06": -27.3, "PBEsol": -26.9}, "slopes_of_the_barrier": {"meV_per_%_of_biaxial_strain": {"(0 0 1)": {"r²SCAN": 180, "HSE06": 185, "PBEsol": 173}, "(0 1 0)": {"r²SCAN": -34, "HSE06": -27, "PBEsol": -35}, "(1 0 0)": {"r²SCAN": -10, "HSE06": -16, "PBEsol": -3}}, "meV_per_%_of_strain_under_uniaxial_stress": {"[1 1 0]": {"r²SCAN": 85, "HSE06": 84, "PBEsol": 80}, "[1 -1 0]": {"r²SCAN": 96, "HSE06": 99, "PBEsol": 92}, "[1 0 -1]": {"r²SCAN": -20, "HSE06": -16, "PBEsol": -21}, "[0 1 1]": {"r²SCAN": -3, "HSE06": -6, "PBEsol": 1}, "[0 1 -1]": {"r²SCAN": -7, "HSE06": -10, "PBEsol": -5}, "[1 0 1]": {"r²SCAN": -14, "HSE06": -11, "PBEsol": -13}}}, "classical_rates_with_an_assumed_prefactor_of_1e13_per_s": {"at_400_°C": {"log10_of_hops_per_s": {"r²SCAN": -0.2, "HSE06": -0.9, "PBEsol": 0.7}, "factor_at_1_GPa_of_pressure": {"r²SCAN": 19.0, "HSE06": 19.0, "PBEsol": 18.0}, "range_of_the_methods_in_decades": 1.6}}}, "agreement_of_the_methods": "Each of the defect's volumes and slopes has 3 methods. Of the 13 that aren't close to zero, they agree on every sign, and their range is a median 11% of the largest size.", "series_in_r²SCAN": {"hydrostatic_pressure": {"volume_change_%": [-1.5, 0.0, 1.5], "pressure_GPa": [0.63, 0.0, -0.58], "lowest_form": {"mean_distance_from_P_to_its_4_nearest_Cd_Å": [2.491, 2.502, 2.513], "mean_distance_from_an_empty_site_of_Te_to_its_neighbours_Å": [3.532, 3.575, 3.614]}, "saddle": {"mean_distance_from_P_to_its_3_nearest_Cd_Å": [2.595, 2.625, 2.652], "mean_distance_from_an_empty_site_of_Te_to_its_neighbours_Å": [2.923, 2.945, 2.968]}, "barrier_eV": [1.662, 1.768, 1.869]}, "biaxial_strain_on_(0 0 1)_unless_another_is_named": {"strain_%": [-2.0, -1.0, 0.0, 1.0, 2.0], "stress_GPa": [-0.84, -0.41, 0.0, 0.38, 0.74], "volume_change_per_unit_strain": 0.65, "lowest_form": {"plane": ["(0 1 0)", "(0 1 0)", null, "(0 0 1)", "(0 0 1)"], "mean_distance_from_P_to_its_4_nearest_Cd_Å": [2.492, 2.496, 2.502, 2.505, 2.509], "mean_distance_from_an_empty_site_of_Te_to_its_neighbours_Å": [3.543, 3.558, 3.575, 3.595, 3.616]}, "saddle": {"plane": ["(0 0 1)", "(0 0 1)", null, "(0 1 0)", "(0 1 0)"], "mean_distance_from_P_to_its_3_nearest_Cd_Å": [2.59, 2.604, 2.625, 2.66, 2.702], "mean_distance_from_an_empty_site_of_Te_to_its_neighbours_Å": [2.928, 2.936, 2.945, 2.949, 2.958]}, "barrier_eV": [1.418, 1.592, 1.768, 1.743, 1.723]}, "uniaxial_stress_along_[1 1 0]_unless_another_is_named": {"strain_%": [-1.0, 0.0, 1.0], "stress_GPa": [-0.4, 0.0, 0.39], "volume_change_per_unit_strain": 0.33, "lowest_form": {"direction": ["[1 0 -1]", null, "[1 1 0]"], "mean_distance_from_P_to_its_4_nearest_Cd_Å": [2.499, 2.502, 2.503], "mean_distance_from_an_empty_site_of_Te_to_its_neighbours_Å": [3.568, 3.575, 3.586]}, "saddle": {"direction": ["[1 -1 0]", null, "[1 0 -1]"], "mean_distance_from_P_to_its_3_nearest_Cd_Å": [2.62, 2.625, 2.643], "mean_distance_from_an_empty_site_of_Te_to_its_neighbours_Å": [2.941, 2.945, 2.946]}, "barrier_eV": [1.673, 1.768, 1.756]}}, "run_times": ["r²SCAN relaxation and search for lower states of the perfect supercell, in the DFT code (256 atoms): 874 s on 32 vCPUs (Intel Xeon).", "r²SCAN relaxation and search for lower states, in the DFT code (255 atoms): 961 s on 32 vCPUs (AMD EPYC 9755).", "r²SCAN relaxations and searches for lower states under strain of the perfect supercell, in the DFT code, 6 runs (256 atoms): 649 to 2,309 s each on 32 vCPUs (AMD EPYC, AMD EPYC 9755).", "r²SCAN relaxations and searches for lower states under strain, in the DFT code (255 atoms): 5,950 s on 32 vCPUs (AMD EPYC 9755).", "r²SCAN saddle search and search for lower states, in the DFT code (255 atoms): 3,136 s on 32 vCPUs (AMD EPYC 9755).", "r²SCAN saddle searches and searches for lower states under strain, in the DFT code (255 atoms): 8,096 s on 32 vCPUs (AMD EPYC 9755).", "HSE06 relaxation and search for lower states of the perfect supercell, in the DFT code (256 atoms): 171 s on one H100.", "HSE06 relaxation and search for lower states, in the DFT code (255 atoms): 168 s on one H100.", "HSE06 saddle search and search for lower states, in the DFT code (255 atoms): 216 s on one H100.", "PBEsol relaxation and search for lower states of the perfect supercell, in the DFT code (256 atoms): 576 s on 32 vCPUs (AMD EPYC 9755).", "PBEsol relaxation and search for lower states, in the DFT code (255 atoms): 587 s on 32 vCPUs (AMD EPYC 9755).", "PBEsol saddle search and search for lower states, in the DFT code (255 atoms): 930 s on 32 vCPUs (Intel Xeon 6975P-C)."]}